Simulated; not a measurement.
{"formula": "ZnBe3Te4", "space_group": "P-43m", "property": "point defect", "of": {"defect": "interstitial H"}, "method": {"name": "r²SCAN supercell at one k-point, searched from several starting structures in PBEsol, corrected for its size, and set against HSE06's band edges", "program": "VASP 6.6.1, with our DFT code for the band edges and the permittivity, and pydefect 0.10.1 for the correction", "known_error": "Hydrogen's levels were 0.07 eV from measured ones on average in eight semiconductors; formation energies were 0.5 eV off for Schottky and Frenkel pairs, nearly all in halides, and a like calculation of neutral oxygen vacancies was 0.8 eV off."}, "notes": ["Charges from +1 to −1 were calculated, in a supercell of 48 atoms whose images lie 10.0 Å apart. There, at one mean-value k-point, away from Γ, VASP relaxed ten defect structures with PBEsol, and then, with r²SCAN, the best at each charge that the defect held. A relaxation stops, often at its first step in the second functional, once it is predicted to gain under 4 meV more in the first or 8 meV in the second, and that gain is counted. One that runs out of steps may have up to 50 meV left. The size correction (after Kumagai and Oba) uses a static permittivity of 8.8.", "H₂ is taken as no richer than at 1000 K and 1 bar, and all else is at 0 K.", "Only its likeliest places were calculated, so a lower one may have been missed. Only the nearest neighbours are listed, so longer bonds may be left out. HSE06 often makes so wide a gap too narrow, by a few tenths of an eV or, in the widest, by over 2 eV, so levels may lie further from one edge or both than is given, and one just inside the true gap may be missed. The edges' error also passes into the formation energies of charged states, and of those with a shallow or localised carrier.", "The remaining notes are on the crystal's structure and ground state.", "The gap in r²SCAN is typically 20 to 30% too narrow, by our tests.", "With spin–orbit coupling a gap in r²SCAN is usually too narrow, so it needn't be nearer the real one than the gap without."], "caution": "Some of these results are doubtful; see the notes after them.", "structure": {"cell": {"a": 5.777}, "sites": [["Zn", "1a", 0, 0, 0], ["Be", "3c", 0, 0.5, 0.5], ["Te", "4e", 0.2595, 0.2595, 0.2595]], "relaxed_in": "r²SCAN", "starting_structure": "a calculated one, made by putting other elements into a structure from the Materials Project or the Crystallography Open Database and relaxing it with the learned potential PET-OMat"}, "values": {"host_band_gap_eV": 2.71, "stable_charges": [1, -1], "transition_levels": [{"charges": "+1/-1", "above_valence_band_eV": 0.75, "below_conduction_band_eV": 1.96}], "formation_energy_with_fermi_level_at_valence_band_top_eV": {"+1": 1.48, "-1": 2.98}, "formation_energy_with_fermi_level_in_mid_gap_eV": 1.62, "growth_for_these_energies": {"favours_the_defect": "most", "chemical_potentials_from_elements_at_0_K_eV": {"H": -0.71}, "in_equilibrium_with": ["H₂ gas at 1000 K and 1 bar"]}}, "ground_state": {"method": "r²SCAN", "program": "our DFT code", "energy_above_hull_meV_per_atom": 17, "magnetic_order": "none"}, "notes_on_the_results": {"notes": ["Aligned by the mean electrostatic potential, HSE06's valence-band top lies 0.28 eV below r²SCAN's, and its conduction-band bottom 0.18 eV above r²SCAN's, whose gap is 2.26 eV with the supercell's settings. These values leave out spin–orbit coupling, which narrows the ground state's gap by 0.28 eV. Unless it is said below, a deep level stays put while those edges move, so its depth changes by that edge's shift.", "The level (+1/−1) takes more than one electron at once (negative U), and there the charge 0 lies 0.51 eV higher with its hole self-trapped (and its self-interaction taken out).", "At a charge of +1, it has 1 Te at 1.71 Å and 1 Zn at 1.84 Å. At a charge of −1, it has 2 Be at 1.43 Å, and 2 Be atoms have moved 1.0 Å towards it.", "These further numbers aren't settled. The distortion that traps the hole costs 0.23 eV, so that its light would peak at 2.24 eV.", "With the Fermi level at the valence-band top, the formation energy is 2.74 eV at a charge of 0. By these runs that charge is never stable."]}, "run_times": {"this_property": ["Our DFT code, r²SCAN single point (8 atoms, 54 k-points): 6 s on 4 vCPUs (AMD EPYC).", "Our DFT code, HSE06 single point (8 atoms, 54 k-points): 15 s on 16 vCPUs (AMD EPYC).", "Our DFT code, r²SCAN single point with band energies (8 atoms, 5×5×5 k-mesh, bands at 4 k-points): 8 s on 4 vCPUs (AMD EPYC).", "Our DFT code, r²SCAN DFPT Γ-point phonons, permittivity and Born charges with their ground state (8 atoms, 5×5×5 k-mesh, further k-points of its own for the field's response): 18 s on 16 vCPUs (AMD EPYC).", "pydefect, finite-size charge corrections, 19 runs: 2 to 3 s each on 4 vCPUs (AMD EPYC), summing to 43 s.", "Its runs, timed or not, include those on the perfect crystal, and any on an element, but not those behind its hull of competing phases."]}}